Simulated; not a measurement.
{"formula": "RbK2ZrF7", "space_group": "Cm", "property": "orbital make-up of the electronic states", "method": {"name": "r²SCAN, with Löwdin's projections of the states", "program": "our DFT code", "known_error": "In our tests on 61 crystals, our DFT code and VASP agreed within 0.05 eV on a centre and 1 point on a share nine times in ten, but another choice of orbitals often changes a share by 10 to 60% of itself, and typically moves a centre by 0.1 eV, or by 0.3 for an early metal's d and 0.7 for a metal's p."}, "notes": ["Our DFT code projects the states on free atoms' orbitals, made orthogonal by Löwdin's method, and our own script averages over energy, so counts and shares are approximate.", "A shell's centre is the mean energy of the middle 80% of its filled states, over all its element's atoms, and its marks are the means around their 10% and 90% points. Its count includes its share of the bonds, so a formally empty shell has one too.", "What a shell has below the lowest energy that is counted, as in the 2s bands of N, O and F, is left out, so its count can be short.", "Energies are from the valence-band top, and states are counted down to −12 eV, or −17 for Rb 4p and K 3p. A shell may have gaps between its marks, so its centre is a mean and needn't be a level. Weight in a distant band can pull a mark far out, and the centre too.", "The shares of the highest filled and the lowest empty state are means over any states that are degenerate with them. Those within 0.3 eV can differ, since a flatter band nearby can outweigh that state.", "The rest of the states lies in shells that aren't named, such as most elements' outer s, or in no orbital, as between the atoms. At the lowest empty state it is so large that the named shells are a poor description. Most metals' empty p shells aren't projected on, so their neighbours' counts and shares take in part of that weight.", "These states are calculated without spin–orbit coupling, which would split Rb 4p.", "The remaining notes are on the crystal's structure and ground state.", "The gap of a halide in r²SCAN is typically 25 to 35% too narrow, by our tests."], "caution": "The crystal's structure or ground state is in some doubt; see the notes after the results.", "structure": {"cell": {"a": 8.653, "b": 8.354, "c": 6.807, "beta": 125.13}, "sites": [["Rb", "2a", 0, 0, 0], ["K", "4b", 0.0047, 0.2642, 0.4988], ["Zr", "2a", 0.4521, 0, 0.9573], ["F", "2a", 0.1555, 0, 0.7406], ["F", "2a", 0.377, 0, 0.1969], ["F", "2a", 0.6241, 0, 0.8362], ["F", "4b", 0.1395, 0.3333, 0.2085], ["F", "4b", 0.3701, 0.2089, 0.7563]], "relaxed_in": "r²SCAN", "starting_structure": "a calculated one from the Open Quantum Materials Database"}, "values": {"filled_shells": {"Rb 4p": {"electrons_per_atom": 6.0, "centre_eV": -6.91, "lower_mark_eV": -7.0, "upper_mark_eV": -6.7}, "K 3p": {"electrons_per_atom": 6.0, "centre_eV": -9.35, "lower_mark_eV": -9.4, "upper_mark_eV": -9.3}, "Zr 4d": {"electrons_per_atom": 1.5, "centre_eV": -2.31, "lower_mark_eV": -2.5, "upper_mark_eV": -2.1}, "F 2p": {"electrons_per_atom": 5.7, "centre_eV": -1.15, "lower_mark_eV": -2.4, "upper_mark_eV": -0.2}}, "shares_within_0.3_eV_of_the_valence_band_top_percent": {"F 2p": 99, "the rest": 1}, "shares_within_0.3_eV_of_the_conduction_band_bottom_percent": {"Zr 4d": 80, "F 2p": 14, "the rest": 7}, "shares_of_the_highest_filled_state_percent": {"F 2p": 100}, "shares_of_the_lowest_empty_state_percent": {"Zr 4d": 4, "F 2p": 1, "the rest": 95}}, "ground_state": {"method": "r²SCAN", "program": "our DFT code", "energy_above_hull_meV_per_atom": 5, "magnetic_order": "none"}, "notes_on_the_results": {"notes": ["The highest energy at which Rb 4p holds most of the states is −6.83 eV, and the next band begins 4.25 eV above that. The highest energy at which K 3p holds most of the states is −9.23 eV, and the next band begins 2.20 eV above that.", "The remaining notes are on the crystal's structure and ground state.", "The crystal's relaxation moved far from the starting structure."]}, "run_times": {"this_property": ["Our DFT code, r²SCAN single point with density of states (11 atoms, 5×5×5 k-mesh, 10×10×10 k-mesh for the density of states): 53 s on 16 vCPUs (Intel Xeon)."]}}